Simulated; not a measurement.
{"material": "amorphous Al₃₉Hf₂₅Sr₂₁Y₁₅ oxide", "family": "amorphous high-κ oxides", "design": {"base": "Al", "second": "Hf", "second_percent": 25, "third": "Y", "third_percent": 15, "fourth": "Sr", "fourth_percent": 21, "nitrogen": 0}, "nominal_atomic_percent": {"Al": 15.48, "Hf": 9.92, "O": 60.32, "Sr": 8.33, "Y": 5.95}, "method": "The learned potential PET-MAD-S 1.6 cooled 6 melts of about 101 atoms (starting temperature 4100 to 4400 K) at 90 to 98 K/ps, with its pressure corrected to DFT's, to 45% of their starting temperature, and then to 300 K in a few ps. r²SCAN+rVV10 then relaxed each glass's atoms and volume at 0 K. Springs kept the hot anions from pairing. So fast a quench leaves more disorder than a real glass has, and the composition may really crystallise or unmix. VASP then calculated the cells in r²SCAN+rVV10 at one k-point, without spin. A cell counts as relaxed if no force is over 0.15 eV/Å. A learned potential proposes how the ions follow a strain or a field, and directions in which it slides are pinned. That can leave one cell's modulus a fifth too high. The moduli are Voigt's averages, an upper bound. Neighbours are counted within 1.32 times the cation's usual distance to its three nearest anions, and their means are over the cations. The mean bond length averages each kind of bond's median. The formation energy is from the elements' crystals and molecules, whose runs had their own cutoff and k-meshes, with no correction. The electrons' responses are plain r²SCAN's. The spectrum is of independent electrons on a finer mesh, with the empty bands raised by HSE06's shift. Tauc's line is fitted where α is 30,000 to 200,000 per cm, and no gap is given where it ends well below the cells' lowest transitions. The index is at 633 nm, from ε∞ in a finite field, with that spectrum's dispersion.", "check_against_measurements": {"summary": "Against measurements on dense films and bulk glasses of oxides and oxynitrides, this method's mean error, and its root-mean-square error in a change, were: density 1% low and 5% (45 cases); Young's modulus 18% low and 21% (29 cases); index 1% high and 3% (34 cases); dielectric constant κ 3% low and 37% (76 cases); Tauc gap 13% low and 23% (31 cases, and 1 with no value). Over amorphous materials of all sorts, they were 1% high and 2% for 50 bond lengths, and 1% high and 13% for 53 coordination numbers. No formation energy or thermal conductivity was compared.", "properties": {"density": {"bar": "met", "least_change_taken_as_resolved": "12%"}, "Young's modulus": {"bar": "missed, with an error in a change of 21% (23% among films), against a bar of 11% and 64% for predicting no change", "least_change_taken_as_resolved": "26%"}, "refractive index": {"bar": "missed, with an error in a change of 4.1% among films, against a bar of 3.5% and 19% for predicting no change", "least_change_taken_as_resolved": "7%"}, "dielectric constant κ": {"bar": "missed, with an error in a change of 37% (45% among films), against a bar of 15% and 90% for predicting no change", "least_change_taken_as_resolved": "57%"}, "Tauc gap": {"bar": "missed, with an error in a change of 23%, against a bar of 9% and 39% for predicting no change", "least_change_taken_as_resolved": "26%"}, "mean bond length": {"bar": "missed, with an error in a change of 2.7% among films, against a bar of 2% and 22% for predicting no change", "least_change_taken_as_resolved": "4%"}, "mean coordination number": {"bar": "missed, with an error in a change of 13% (15% among films), against a bar of 10% and 69% for predicting no change", "least_change_taken_as_resolved": "17%"}}}, "density_g_per_cm3": {"mean": 5.474, "standard_error": 0.038, "cells": 6}, "youngs_modulus_gpa": {"mean": 108.669, "standard_error": 6.61, "cells": 5}, "refractive_index": {"mean": 1.845, "standard_error": 0.005, "cells": 4}, "static_dielectric_constant": {"mean": 13.798, "standard_error": 0.571, "cells": 4}, "tauc_gap_ev": {"mean": 5.621, "standard_error": 0.094, "cells": 4}, "mean_coordination": {"mean": 5.608, "standard_error": 0.076, "cells": 6}, "mean_bond_length_angstrom": {"mean": 2.174, "standard_error": 0.005, "cells": 6}, "formation_energy_ev_per_atom": {"mean": -3.488, "standard_error": 0.004, "cells": 6}, "reuss_lower_bound_on_youngs_modulus_gpa": 96.487, "neighbours": {"Al": {"O": {"number": 4.234, "median_distance_angstrom": 1.777}}, "Hf": {"O": {"number": 5.867, "median_distance_angstrom": 2.088}}, "O": {"Al": {"number": 1.09, "median_distance_angstrom": 1.777}, "Hf": {"number": 0.964, "median_distance_angstrom": 2.088}, "Sr": {"number": 0.984, "median_distance_angstrom": 2.602}, "Y": {"number": 0.649, "median_distance_angstrom": 2.319}}, "Sr": {"O": {"number": 7.18, "median_distance_angstrom": 2.602}}, "Y": {"O": {"number": 6.583, "median_distance_angstrom": 2.319}}}, "spectrum": {"note": "Near and below the gap it includes the defect states that so fast a quench leaves.", "photon_energy_ev": [4.6, 5.1, 5.6, 6.1, 6.6, 7.1, 7.6, 8.1, 8.6], "epsilon_2": [0.0, 0.005, 0.048, 0.2, 0.616, 1.339, 2.291, 3.063, 3.591]}, "notes_on_the_results": {"remarks": ["Cell 3 gave no elastic constants. They came out unstable, which this method's noise can cause.", "HSE06's highest filled and lowest empty levels at Γ, which may be a defect's, lie 5.21, 5.01, 5.10, 5.35 eV apart in the cells. It puts the six levels on each side of the gap 1.12 eV further apart, on average, than r²SCAN does.", "Tauc's line is fitted to the cells' mean r²SCAN spectrum of independent electrons, raised by that much, where α is 30,000 to 200,000 cm⁻¹. α first reaches 10,000 cm⁻¹ at 5.75 eV and 100,000 cm⁻¹ at 6.65 eV.", "The cells' own indices are 1.857, 1.837, 1.850, 1.838, and those cells' mean density is 5.500 g/cm³."]}, "run_times": ["melt and quench on the learned potential PET-MAD-S 1.6 (with VASP's single points, to correct its pressure), 6 runs (96 to 103 atoms): 3,875 to 7,868 s each on 4 vCPUs (AMD EPYC, Intel Xeon).", "r²SCAN+rVV10 relaxation in VASP, 6 runs (96 to 103 atoms): 320 to 438 s each on 16 vCPUs (AMD EPYC).", "r²SCAN response to a field in VASP, 4 runs (96 to 103 atoms): 824 to 2,202 s each on 16 vCPUs (AMD EPYC, Intel Xeon).", "r²SCAN+rVV10 force constants in VASP, 4 runs (96 to 103 atoms): 535 to 939 s each on 16 vCPUs (AMD EPYC).", "r²SCAN+rVV10 elastic constants in VASP, 5 runs (96 to 103 atoms): 972 to 1,246 s each on 16 vCPUs (AMD EPYC, Intel Xeon).", "HSE06 levels in VASP, 4 runs (96 to 103 atoms): 161 to 272 s each on 16 vCPUs (AMD EPYC).", "r²SCAN optical spectrum in VASP, 4 runs (96 to 103 atoms): 512 to 910 s each on 16 vCPUs (AMD EPYC).", "r²SCAN+rVV10 elastic constants in VASP, with no result: 1,290 s on 16 vCPUs (AMD EPYC)."]}